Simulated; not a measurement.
{"material": "amorphous Ge₄₄As₂₀Te₃₆", "nominal_atomic_percent": {"As": 20.0, "Ge": 44.0, "Te": 36.0}, "how_its_cells_were_made": "A learned potential (a NEP) cooled 6 melts of about 100 atoms (starting temperature 1200 K) at 0.7 K/ps, under 0.3 GPa, and another, PET-MAD, annealed them. VASP, in r²SCAN+rVV10 without spin, then relaxed each glass's atoms and volume at 0 K. The melts were cooled under a load, which was chosen to bring six trial glasses near their measured densities. So fast a quench leaves more disorder than a real glass has, and the composition may really crystallise or unmix.", "cell": "Number 4 of 6. One cell's values scatter about the glass's.", "atoms_in_the_cell": {"As": 20, "Ge": 44, "Te": 36}, "structure": {"method": "A learned potential's quench, last relaxed in r²SCAN+rVV10 by our DFT code.", "cubic_cell_side_angstrom": 14.313, "positions_angstrom": {"As": [[12.66, 3.6, 8.14], [7.36, 4.51, 6.01], [5.97, 13.68, 0.67], [12.65, 7.85, 8.06], [6.72, 2.92, 7.85], [8.8, 12.75, 5.78], [12.61, 11.66, 11.11], [13.84, 5.72, 8.5], [3.88, 3.81, 7.06], [10.8, 8.36, 9.7], [12.02, 9.32, 11.63], [0.58, 2.54, 8.3], [1.1, 2.25, 4.08], [3.6, 5.77, 8.51], [0.62, 5.73, 6.24], [12.2, 1.65, 12.98], [7.23, 13.09, 7.57], [11.56, 9.72, 5.24], [9.75, 10.49, 8.87], [3.25, 1.7, 12.85]], "Ge": [[14.22, 0.29, 7.56], [3.5, 1.5, 3.88], [1.59, 3.45, 6.25], [2.15, 12.81, 1.92], [0.66, 11.29, 10.56], [10.76, 7.61, 6.5], [4.37, 4.38, 10.52], [0.21, 0.11, 5.03], [4.27, 13.85, 2.48], [7.9, 13.02, 3.39], [13.99, 5.92, 3.87], [10.33, 14.18, 13.23], [12.44, 6.45, 13.95], [7.14, 1.54, 0.46], [9.99, 3.81, 0.78], [2.42, 7.31, 6.86], [6.36, 11.11, 14.01], [6.2, 3.72, 1.36], [1.44, 0.05, 12.95], [13.71, 9.58, 1.59], [14.04, 3.19, 13.9], [10.79, 14.19, 5.91], [2.13, 12.04, 12.43], [9.12, 2.73, 8.13], [9.3, 8.13, 0.11], [2.14, 9.72, 7.66], [5.07, 4.91, 5.23], [11.84, 14.02, 8.11], [6.85, 4.77, 11.42], [4.01, 7.95, 12.42], [10.2, 11.03, 2.56], [11.41, 3.31, 11.12], [5.05, 0.04, 12.8], [4.48, 3.69, 3.17], [8.05, 6.65, 7.3], [5.5, 11.36, 6.6], [12.54, 3.45, 5.65], [5.75, 7.16, 8.53], [11.85, 11.69, 8.8], [6.32, 0.82, 6.53], [5.7, 5.16, 13.7], [10.15, 10.11, 13.11], [2.65, 7.51, 2.27], [9.55, 10.48, 6.41]], "Te": [[6.46, 7.41, 11.11], [9.46, 4.54, 12.67], [4.23, 7.39, 4.89], [2.36, 4.81, 2.12], [1.42, 12.13, 4.34], [4.52, 12.22, 11.37], [0.5, 7.64, 0.05], [0.45, 8.5, 3.92], [1.67, 12.98, 8.8], [11.17, 8.43, 2.09], [5.43, 11.88, 3.74], [1.05, 8.83, 9.97], [3.76, 0.44, 6.28], [9.64, 1.17, 1.28], [0.39, 0.19, 1.01], [13.55, 5.02, 11.86], [5.37, 7.54, 0.47], [11.44, 11.96, 0.25], [13.89, 0.71, 11.24], [10.01, 0.79, 9.65], [13.35, 10.94, 6.79], [8.12, 11.4, 12.03], [9.68, 5.1, 9.0], [2.3, 10.71, 0.37], [8.27, 4.93, 2.42], [11.36, 5.75, 4.73], [7.9, 9.89, 1.6], [3.16, 5.28, 12.72], [3.49, 1.92, 10.27], [10.06, 2.38, 5.65], [7.07, 1.19, 4.05], [7.17, 1.43, 12.13], [4.67, 9.59, 8.75], [12.24, 13.91, 3.78], [12.48, 4.29, 1.56], [7.3, 9.41, 5.7]]}}, "density": {"method": "The volume that VASP's r²SCAN+rVV10 gave after the learned potential's quench.", "known_error": "It was about 4% under the measured density in 32 chalcogenide glasses and films.", "g_per_cm3": 5.26}, "thermal_conductivity": {"method": "Calculated by the harmonic theory of Allen and Feldman, in r²SCAN+rVV10 without spin, by our plane-wave PAW DFT code. That relaxed the cell's atoms again at its volume, to 0.003 eV/Å, and found its force constants by perturbation theory, at 300 eV and Γ. They were interpolated to 4×4×4 wavevectors. The long-ranged forces of the Born charges are left out in this cell, where the filled and empty levels at that k-point, which may be a defect's, lie within 0.5 eV, and the levels there are smeared by 0.05 eV. A mode's diffusivity sums its couplings to the others by the heat flux, and we gave that sum's delta function a Gaussian's standard deviation of 0.4 meV, which is four spacings of the lower half of the modes. The modes have Bose–Einstein statistics, and the structure is frozen at every temperature. Anharmonicity, the long free paths of sound waves, any electrons' heat and a film's interfaces are left out.", "known_error": "It usually reads low, and it failed its check on changes. For about 35 chalcogenide glasses and films at room temperature, it gave a median of about 0.75 of the measured value, and 0.6 to 1.15 for eight in ten. Most bulk selenides read about 0.7, as did Ge₂Sb₂Te₅, the best-measured film, while one laboratory's films and two Te-rich glasses mostly read high. It followed the changes among bulk Ge–Ga–Se glasses, but among like tellurides it did worse than assuming none. Other temperatures are unchecked, and many such glasses soften or crystallise below 600 K.", "at_300_k_w_per_m_k": 0.156, "along_x_y_and_z_at_300_k_w_per_m_k": [0.173, 0.153, 0.143], "by_temperature_w_per_m_k": {"100 K": 0.143, "150 K": 0.151, "200 K": 0.154, "250 K": 0.156, "300 K": 0.156, "400 K": 0.157, "500 K": 0.158, "600 K": 0.158}}, "run_times": ["r²SCAN+rVV10 relaxation, perturbation theory and Allen–Feldman sums in our DFT code (100 atoms): 985 s on 16 vCPUs (AMD EPYC)."]}